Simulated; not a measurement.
{"formula": "ScNiIr2", "space_group": "P4/mmm", "property": "electric field gradients and quadrupole couplings", "method": {"name": "r²SCAN", "program": "our DFT code", "known_error": "These runs use's own PAW data, which differ from the ground state's."}, "notes": ["The gradients are for atoms at rest. Vzz is the tensor's principal value of largest size. A coupling is the size of eQVzz/h, for the isotope's tabulated quadrupole moment Q (Stone, IAEA, INDC(NDS)-0833, 2021).", "Spin–orbit coupling is left out, which can move the gradients at and beside Ir. In our tests it moved some heavy elements' by next to nothing, and Bi's in Bi₂Se₃ by over half."], "caution": "Some of these results are doubtful; see the notes after them.", "structure": {"cell": {"a": 3.883, "c": 3.77}, "sites": [["Sc", "1a", 0, 0, 0], ["Ni", "1c", 0.5, 0.5, 0], ["Ir", "2e", 0, 0.5, 0.5]], "relaxed_in": "r²SCAN", "starting_structure": "a calculated one from the Alexandria database"}, "values": {"sites": {"Sc": {"Vzz_1e21_V_per_m2": -1.31, "asymmetry": 0.0, "isotope": "45Sc", "quadrupole_coupling_size_MHz": 6.97, "highest_NQR_line_MHz": 1.49}, "Ni": {"Vzz_1e21_V_per_m2": 1.9, "asymmetry": 0.0, "isotope": "61Ni", "quadrupole_coupling_size_MHz": 7.46, "highest_NQR_line_MHz": 3.73}, "Ir": {"Vzz_1e21_V_per_m2": 10.1, "asymmetry": 0.92, "Vzz_axis": "along c", "isotope": "191Ir", "quadrupole_coupling_size_MHz": 200, "highest_NQR_line_MHz": 113}}}, "ground_state": {"method": "r²SCAN", "program": "our DFT code", "energy_above_hull_meV_per_atom": 72, "magnetic_order": "none"}, "notes_on_the_results": {"notes": ["By Löwdin's projections in our DFT code, Ir's d orbitals hold 8.04 electrons, and dxy + dx²−y² − (dxz + dyz)/2 − dz² is −0.14, with z along the axis of Vzz. These counts move charge from anions to cations, so they compare only between sites with like neighbours, and to about 0.03 electron. A positive imbalance makes Vzz more positive, but uneven p orbitals, which aren't counted, often outweigh it.", "The gradient at Ir is less sure than the known error says.", "The gradient at Ni is less sure than the known error says. In our repeats of gradients over 0.3 × 10²¹ V/m² that passed our other checks, our DFT code's and VASP's sizes differed by over a quarter at 17 of 48 sites of Ni, against 4% of the sites of most other elements.", "At Sc and Ni, a coarser mesh of k-points may change the gradient by up to a quarter, or by 0.04 × 10²¹ V/m² where it is small.", "Where the asymmetry is near 1, Vzz's sign and axis say little."]}, "run_times": {"this_property": ["Our DFT code, r²SCAN single point with electric field gradients (4 atoms, 17,640 k-points): 3.3 min on 4 vCPUs (Intel Xeon).", "Our DFT code, r²SCAN single point with electric field gradients on a coarser k-mesh as a check (4 atoms, 6,750 k-points): 45 s on 4 vCPUs (Intel Xeon).", "Our DFT code, r²SCAN single point (4 atoms, 3,456 k-points): 19 s on 4 vCPUs (AMD EPYC).", "Together these used 18 vCPU-minutes."]}}